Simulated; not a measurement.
{"formula": "Mg2FeAsO6", "space_group": "R3", "property": "refractive index and optical absorption", "method": {"name": "r²SCAN+U by independent particles, moved to HSE06's gap, without excitons, local fields, phonons or spin–orbit coupling", "program": "dft", "known_error": "We have no test on magnets, and in our tests on 54 other crystals with direct gaps over 1.2 eV, it missed the refractive index measured below the gap by 3% on average."}, "notes": ["In a magnet one shift for all transitions is crude, and those within an ion's own shell, which colour many such crystals, are missing.", "The onsets share the error of HSE06's gap. In our tests on 44 magnetic insulators of 3d metals, HSE06 missed the measured gap, mostly an edge of absorption, by 0.7 eV on average, and was usually too wide.", "The remaining notes are on the crystal's structure and ground state.", "In our tests on oxides, the gap in r²SCAN with a U missed measured ones by 0.5 eV on average, and was about as often too wide as too narrow.", "r²SCAN+U can choose the wrong magnetic order, or give one to a crystal that really has none."], "caution": "Some of these results are doubtful; see the notes after them.", "values": {"refractive_index_at_long_wavelengths": 1.97, "electronic_permittivity": 3.89, "refractive_index_at_589_nm": 2.03, "refractive_index_at_589_nm_by_polarisation": {"across c": 2.04, "along c": 2.02}, "birefringence_at_long_wavelengths": 0.018, "birefringence_at_589_nm": 0.019, "abbe_number": 22, "onset_of_direct_absorption_at_1_per_μm_eV": 3.88, "onset_above_band_gap_eV": 0.2, "onset_of_direct_absorption_at_10_per_μm_eV": 4.08, "direct_absorption_at_589_nm_per_μm": 0, "efficiency_of_an_ideal_solar_cell_0.5_μm_thick_by_direct_absorption_percent": 0.2}, "structure": {"cell": {"a": 5.029, "c": 13.403}, "sites": [["Mg", "3a", 0, 0, 0], ["Mg", "3a", 0, 0, 0.493], ["Fe", "3a", 0, 0, 0.2126], ["As", "3a", 0, 0, 0.7026], ["O", "9b", 0.0042, 0.3775, 0.4366], ["O", "9b", 0.0551, 0.6867, 0.2775]], "relaxed_in": "r²SCAN+U (U = 2.5 eV on Fe)", "starting_structure": "a calculated one from the Alexandria database"}, "ground_state": {"method": "r²SCAN+U", "program": "dft", "energy_above_hull_meV_per_atom": 80, "magnetic_order": "antiferromagnetic"}, "notes_on_the_results": {"notes": ["Every transition is moved up by 1.07 eV, which makes the least direct gap 3.78 eV, as in HSE06. The band gap in HSE06 is 3.68 eV, and without phonons nothing is absorbed between the two.", "The transition across r²SCAN+U's least direct gap is weak: its Kane energy 2|p|²/m is 0.02 eV, as a mean over polarisations (0.02 across c and 0.03 along c). No transition at that point up to 3.0 eV higher has a mean Kane energy of 1 eV.", "The polarisations' onsets lie close together: their spread, from where one reaches 1 per μm to where all do, is 0.05 eV.", "Up to 11 eV, the mean ε₂, smoothed, has peaks of 2.9 at 4.6 eV and 4.2 at 5.3 eV.", "The order of its spins splits polarisations that the given structure makes alike, so the spread of the onsets is unsure, and the birefringence may owe something to that order."]}, "run_times": {"this_property": ["HSE06 single point with band energies (20 atoms, 32 k-points, bands at 3 k-points, spin-polarised): 1.7 min on 16 vCPUs (AMD EPYC).", "r²SCAN+U single point with independent-particle optics, 2 runs (20 atoms, 216 k-points, spin-polarised): 89 s (1 k-point for the optics, 39 empty bands) and 85 min (59 empty bands) on 16 vCPUs (AMD EPYC).", "Together these used 24 vCPU-hours."]}}